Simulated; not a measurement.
{"formula": "LaMgZn2", "space_group": "Fm-3m", "property": "surface energy and work function", "of": {"face": "(1 1 0)", "termination": "LaMgZn2, with LaMgZn2 at 2.50 Å beneath it as cut"}, "method": {"name": "r²SCAN on a slab", "program": "dft", "known_error": "In our r²SCAN tests, work functions were 0.2 eV too low on average and up to 0.7 (37 faces of 16 crystals), and five elements' mean surface energies within 21% of measurement; compounds' are untested."}, "notes": ["The surface stress is rough: in our test on one face of a metal, it went from 0.8 to 1.9 N/m with the mesh and the thickness.", "The cut breaks 11.3 La–Mg (3.53 Å), 11.3 La–Zn (3.06 Å) and 11.3 Mg–Zn (3.06 Å) bonds per nm², for the two new faces together.", "The slab is bare and stoichiometric. A learned potential (PET-OMat) chose its cut and starting positions, from which r²SCAN relaxed it. A reconstruction may have been missed, and no other thickness was tried."], "values": {"surface_energy_J_per_m2": 1.0, "work_function_eV": 3.58, "tensile_surface_stress_averaged_over_directions_N_per_m": 1.1, "outer_atoms_move_out_from_slab_middle_A": {"La": 0.02, "Mg": -0.11, "Zn": 0.09}}, "structure": {"cell": {"a": 7.062}, "sites": [["La", "4a", 0, 0, 0], ["Mg", "4b", 0.5, 0.5, 0.5], ["Zn", "8c", 0.25, 0.25, 0.25]], "relaxed_in": "r²SCAN", "starting_structure": "a calculated one from the Alexandria database", "slab": {"atoms": 24, "thickness_A": 15.0, "surface_cell": {"a": 4.99, "b": 7.06, "gamma": 90.0}}}, "ground_state": {"method": "r²SCAN", "program": "dft", "energy_above_hull_meV_per_atom": 0, "magnetic_order": "none"}, "run_times": {"this_property": ["The learned potential PET-OMat, first guess at the structure, which DFT may not use (4 atoms): 9 s on 4 vCPUs (AMD EPYC).", "The learned potential PET-OMat, screening and relaxations of candidate slabs, 3 runs (at most 112 atoms): from 28 s (1 face) to 87 s (8 faces) on 16 vCPUs, summing to 2.5 min.", "r²SCAN relaxation in a fixed cell, 6 runs (cell with vacuum): from 16 s (16 atoms, 64 k-points, 4 steps) to 80 s (32 atoms, 32 k-points, 5 steps) on 16 vCPUs (AMD EPYC), summing to 4.1 min.", "r²SCAN single point, 7 runs: from 14 s (16 atoms, 121 k-points, cell with vacuum) to 82 s (32 atoms, 77 k-points, cell with vacuum) on 16 vCPUs, summing to 4.5 min.", "r²SCAN single point, 4 runs: from 19 s (4 atoms, 2,299 k-points) to 43 s (16 atoms, 121 k-points, cell with vacuum) on 4 vCPUs, summing to 1.9 min.", "Together these used 3.1 vCPU-hours.", "These runs were for 6 cuts of its faces together."]}}